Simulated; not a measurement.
{"formula": "CaMg(AsO4)F", "space_group": "C2/c", "property": "infrared spectrum", "method": {"name": "r²SCAN, from the harmonic vibrations at Γ and the Born charges", "program": "dft", "known_error": "In our tests of r²SCAN on 200 measured infrared and Raman lines of 41 crystals, half of the frequencies were within 1.6% and nine in ten within 7%, soft ones worst, but no intensity was compared with a measurement."}, "notes": ["By symmetry, the optical modes are 9Ag + 12Bg, seen in Raman spectra alone; and 11Au + 13Bu, seen in infrared spectra alone.", "The lines are at their harmonic, transverse frequencies. Stability away from Γ wasn't calculated. Intensities are areas, averaged over directions and for a mole of the formula as it's written. A relative one has the largest as 100, and is null where symmetry forbids the line. Brackets give the direction of the field that is absorbed. Only the main shares of the kinetic energy are given. A line with no motion named may still stretch bonds.", "The remaining notes are on the crystal's structure and ground state.", "The gap in r²SCAN is typically 20 to 30% too narrow, by our tests."], "structure": {"cell": {"a": 6.698, "b": 8.944, "c": 7.066, "beta": 113.42}, "sites": [["Ca", "4e", 0, 0.3322, 0.25], ["Mg", "4a", 0, 0, 0], ["As", "4e", 0, 0.6787, 0.25], ["O", "8f", 0.1133, 0.2151, 0.6203], ["O", "8f", 0.179, 0.438, 0.9231], ["F", "4e", 0, 0.0818, 0.25]], "relaxed_in": "r²SCAN", "starting_structure": "a measured one from the Crystallography Open Database"}, "values": {"infrared_active_lines": 24, "strongest_line_cm-1": 799, "its_intensity_km_per_mol": 538, "total_intensity_km_per_mol": 3806, "highest_polar_longitudinal_frequency_cm-1": 893, "lines": [{"frequency_cm-1": 54, "symmetry": "Bg", "relative_intensity": null, "raman_active": true, "kinetic_energy": "Ca 61%, O 31%"}, {"frequency_cm-1": 97, "symmetry": "Bu (⊥ b)", "relative_intensity": 33, "raman_active": false, "kinetic_energy": "Ca 75%"}, {"frequency_cm-1": 118, "symmetry": "Bg", "relative_intensity": null, "raman_active": true, "kinetic_energy": "As 37%, F 26%, O 22%", "motion": "shifts AsO₄ groups"}, {"frequency_cm-1": 120, "symmetry": "Ag", "relative_intensity": null, "raman_active": true, "kinetic_energy": "As 44%, O 39%, Ca 15%", "motion": "shifts AsO₄ groups"}, {"frequency_cm-1": 147, "symmetry": "Au (∥ b)", "relative_intensity": 2, "raman_active": false, "kinetic_energy": "O 69%", "motion": "turns AsO₄ groups"}, {"frequency_cm-1": 152, "symmetry": "Bg", "relative_intensity": null, "raman_active": true, "kinetic_energy": "O 43%, Ca 34%, As 21%"}, {"frequency_cm-1": 162, "symmetry": "Bu (⊥ b)", "relative_intensity": 7, "raman_active": false, "kinetic_energy": "O 58%, Ca 23%", "motion": "turns AsO₄ groups"}, {"frequency_cm-1": 185, "symmetry": "Bg", "relative_intensity": null, "raman_active": true, "kinetic_energy": "O 57%, As 26%, Ca 16%"}, {"frequency_cm-1": 190, "symmetry": "Bu (⊥ b)", "relative_intensity": 19, "raman_active": false, "kinetic_energy": "F 70%"}, {"frequency_cm-1": 216, "symmetry": "Bg", "relative_intensity": null, "raman_active": true, "kinetic_energy": "F 67%, As 22%"}, {"frequency_cm-1": 219, "symmetry": "Bu (⊥ b)", "relative_intensity": 3, "raman_active": false, "kinetic_energy": "O 31%, As 19%, Ca 18%"}, {"frequency_cm-1": 232, "symmetry": "Bu (⊥ b)", "relative_intensity": 13, "raman_active": false, "kinetic_energy": "O 26%, Mg 25%, F 17%"}, {"frequency_cm-1": 240, "symmetry": "Bg", "relative_intensity": null, "raman_active": true, "kinetic_energy": "Ca 64%, As 22%"}, {"frequency_cm-1": 243, "symmetry": "Ag", "relative_intensity": null, "raman_active": true, "kinetic_energy": "Ca 41%, O 27%, As 17%"}, {"frequency_cm-1": 244, "symmetry": "Au (∥ b)", "relative_intensity": 6, "raman_active": false, "kinetic_energy": "Ca 37%, O 31%, As 17%"}, {"frequency_cm-1": 260, "symmetry": "Ag", "relative_intensity": null, "raman_active": true, "kinetic_energy": "O 72%, Ca 23%", "motion": "turns AsO₄ groups"}, {"frequency_cm-1": 264, "symmetry": "Bg", "relative_intensity": null, "raman_active": true, "kinetic_energy": "O 95%", "motion": "turns AsO₄ groups"}, {"frequency_cm-1": 282, "symmetry": "Bu (⊥ b)", "relative_intensity": 24, "raman_active": false, "kinetic_energy": "Mg 60%, O 21%"}, {"frequency_cm-1": 289, "symmetry": "Bu (⊥ b)", "relative_intensity": 1, "raman_active": false, "kinetic_energy": "O 74%, Mg 18%", "motion": "turns AsO₄ groups"}, {"frequency_cm-1": 293, "symmetry": "Au (∥ b)", "relative_intensity": 62, "raman_active": false, "kinetic_energy": "Mg 66%, O 33%"}, {"frequency_cm-1": 319, "symmetry": "Au (∥ b)", "relative_intensity": 11, "raman_active": false, "kinetic_energy": "Mg 84%"}, {"frequency_cm-1": 329, "symmetry": "Ag", "relative_intensity": null, "raman_active": true, "kinetic_energy": "O 69%, F 23%", "motion": "bends AsO₄ groups"}, {"frequency_cm-1": 329, "symmetry": "Bu (⊥ b)", "relative_intensity": 73, "raman_active": false, "kinetic_energy": "Mg 74%, O 20%"}, {"frequency_cm-1": 337, "symmetry": "Au (∥ b)", "relative_intensity": 47, "raman_active": false, "kinetic_energy": "F 42%, Ca 33%"}, {"frequency_cm-1": 363, "symmetry": "Ag", "relative_intensity": null, "raman_active": true, "kinetic_energy": "O 71%, F 22%", "motion": "bends AsO₄ groups"}, {"frequency_cm-1": 388, "symmetry": "Au (∥ b)", "relative_intensity": 17, "raman_active": false, "kinetic_energy": "O 83%", "motion": "bends AsO₄ groups"}, {"frequency_cm-1": 388, "symmetry": "Ag", "relative_intensity": null, "raman_active": true, "kinetic_energy": "O 69%, F 27%", "motion": "bends AsO₄ groups"}, {"frequency_cm-1": 402, "symmetry": "Bu (⊥ b)", "relative_intensity": 41, "raman_active": false, "kinetic_energy": "O 69%, As 17%", "motion": "bends AsO₄ groups"}, {"frequency_cm-1": 410, "symmetry": "Au (∥ b)", "relative_intensity": 1, "raman_active": false, "kinetic_energy": "O 87%", "motion": "bends AsO₄ groups"}, {"frequency_cm-1": 435, "symmetry": "Bg", "relative_intensity": null, "raman_active": true, "kinetic_energy": "O 65%, F 27%", "motion": "bends AsO₄ groups"}, {"frequency_cm-1": 441, "symmetry": "Au (∥ b)", "relative_intensity": 8, "raman_active": false, "kinetic_energy": "O 57%, Mg 18%, As 16%", "motion": "bends AsO₄ groups"}, {"frequency_cm-1": 447, "symmetry": "Bu (⊥ b)", "relative_intensity": 26, "raman_active": false, "kinetic_energy": "O 62%, As 19%", "motion": "bends AsO₄ groups"}, {"frequency_cm-1": 457, "symmetry": "Bg", "relative_intensity": null, "raman_active": true, "kinetic_energy": "O 72%, As 19%", "motion": "bends AsO₄ groups"}, {"frequency_cm-1": 462, "symmetry": "Ag", "relative_intensity": null, "raman_active": true, "kinetic_energy": "O 74%, As 17%", "motion": "bends AsO₄ groups"}, {"frequency_cm-1": 498, "symmetry": "Bg", "relative_intensity": null, "raman_active": true, "kinetic_energy": "F 68%, O 30%", "motion": "stretches Mg–F"}, {"frequency_cm-1": 521, "symmetry": "Au (∥ b)", "relative_intensity": 11, "raman_active": false, "kinetic_energy": "Mg 80%", "motion": "stretches Mg–F"}, {"frequency_cm-1": 593, "symmetry": "Bu (⊥ b)", "relative_intensity": 39, "raman_active": false, "kinetic_energy": "F 58%, Mg 41%", "motion": "stretches Mg–F"}, {"frequency_cm-1": 799, "symmetry": "Bu (⊥ b)", "relative_intensity": 100, "raman_active": false, "kinetic_energy": "O 80%, As 20%", "motion": "stretches As–O antisymmetrically"}, {"frequency_cm-1": 803, "symmetry": "Bg", "relative_intensity": null, "raman_active": true, "kinetic_energy": "O 81%, As 19%", "motion": "stretches As–O antisymmetrically"}, {"frequency_cm-1": 807, "symmetry": "Au (∥ b)", "relative_intensity": 70, "raman_active": false, "kinetic_energy": "O 85%", "motion": "stretches As–O"}, {"frequency_cm-1": 814, "symmetry": "Ag", "relative_intensity": null, "raman_active": true, "kinetic_energy": "O 83%, As 17%", "motion": "stretches As–O antisymmetrically"}, {"frequency_cm-1": 837, "symmetry": "Bu (⊥ b)", "relative_intensity": 72, "raman_active": false, "kinetic_energy": "O 82%, As 17%", "motion": "stretches As–O antisymmetrically"}, {"frequency_cm-1": 844, "symmetry": "Ag", "relative_intensity": null, "raman_active": true, "kinetic_energy": "O 97%", "motion": "stretches As–O"}, {"frequency_cm-1": 853, "symmetry": "Au (∥ b)", "relative_intensity": 21, "raman_active": false, "kinetic_energy": "O 94%", "motion": "stretches As–O"}, {"frequency_cm-1": 863, "symmetry": "Bg", "relative_intensity": null, "raman_active": true, "kinetic_energy": "O 79%, As 19%", "motion": "stretches As–O antisymmetrically"}]}, "ground_state": {"method": "r²SCAN", "program": "dft", "energy_above_hull_meV_per_atom": 0, "magnetic_order": "none"}, "notes_on_the_results": {"notes": ["The Born charges, as means over directions and each element's atoms, are 2.44 for Ca, 2.20 for Mg, 3.21 for As, −1.66 for O and −1.22 for F."]}, "run_times": {"this_property": ["r²SCAN DFPT Γ-point phonons, permittivity and Born charges with their ground state (16 atoms, 48 k-points, 48-point k-mesh for the density and further k-points of its own for the field's response): 23 s on 16 vCPUs (AMD EPYC)."]}}